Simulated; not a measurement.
{"formula": "Zn2TiF8", "space_group": "C2/m", "property": "lattice thermal conductivity", "of": {"temperature_K": 300}, "method": {"name": "the phonons' Boltzmann equation with three-phonon, four-phonon and isotope scattering, and wave-like tunnelling between branches, on forces from r²SCAN", "program": "The DFT code, phono3py 4.13 and FourPhonon 1.3, with our own scripts for the force constants", "known_error": "In our test of r²SCAN near 300 K on 7 crystals with such strongly damped phonons, it was typically a factor of 1.4 from the measured value, and mostly too low."}, "notes": ["The crystal is taken as perfectly ordered, and any mixing of its elements on one kind of site, as in a solid solution, would usually lower the conductivity, and greatly if their masses differ widely.", "The conductivity is a mean over directions, for the perfect lattice as it is at 0 K, whether or not that survives to this temperature.", "The force constants were fitted to the forces in 128 randomly displaced supercells, with Born charges found by perturbation theory with r²SCAN.", "The strongest bonds set the cubic forces' share, which says little of a loosely held atom.", "The carriers' medians are weighted by the heat that each mode carries, and that of the free path needn't be the product of the other two. These medians follow whichever modes still carry the heat, so more scattering can raise them.", "Branches are counted from the lowest at each wavevector.", "The phonons' mesh has 770 wavevectors, and a listed mode's share of the heat is that of all its equivalent wavevectors together. The modes nearest Γ also stand for the longer waves that the mesh misses, so their shares, and those of the lowest frequencies, depend on the mesh. The four-phonon rates are sampled at random, so the lifetime and share of a mode that is scattered mostly that way can be far off.", "Tunnelling between branches is in the conductivity, and is left out of the shares of the heat and of the medians.", "An element's sites are numbered in the order in which the structure lists them.", "Wavevectors q are in the reciprocal axes of the conventional cell.", "The remaining notes are on the crystal's structure and ground state.", "The gap of a halide in r²SCAN is typically 25 to 35% too narrow, by our tests."], "caution": "Some of these results are doubtful; see the notes after them.", "structure": {"cell": {"a": 9.083, "b": 6.737, "c": 4.235, "beta": 92.5}, "sites": [["Zn", "4i", 0.3784, 0, 0.7343], ["Ti", "2a", 0, 0, 0], ["F", "4i", 0.164, 0, 0.7459], ["F", "4i", 0.4006, 0, 0.2475], ["F", "8j", 0.0971, 0.1995, 0.2355]], "relaxed_in": "r²SCAN", "starting_structure": "a calculated one from the Alexandria database"}, "values": {"conductivity_W_per_m_K": 3.1, "conductivity_by_axis_W_per_m_K": {"a": 2.6, "b": 3.8, "c": 2.8}, "principal_conductivities_W_per_m_K": [2.4, 3.0, 3.8], "isotopically_pure_conductivity_W_per_m_K": 3.1, "conductivity_in_100_nm_grains_W_per_m_K": 2.5, "conductivity_by_axis_within_one_100_nm_grain_W_per_m_K": {"a": 2.2, "b": 3.1, "c": 2.3}, "frequency_below_which_heat_is_carried_in_100_nm_grains_cm-1": {"50%": 66, "90%": 286}, "percent_of_heat_by_the_lowest_three_branches_in_100_nm_grains": 67, "lattice_thermal_diffusivity_mm2_per_s": 1.0, "isochoric_heat_capacity_MJ_per_m3_K": 2.95, "heat_carriers": {"median_free_path_nm": 12, "median_speed_km_per_s": 2.5, "median_lifetime_ps": 3.7, "percent_of_heat_capacity_that_carries_half_the_heat": 0.97}, "frequency_below_which_heat_is_carried_cm-1": {"50%": 56, "90%": 242}, "percent_of_heat_by_frequency_cm-1": {"0 to 50": 40, "50 to 100": 36, "100 to 150": 8, "150 to 200": 4, "200 to 250": 3, "250 to 300": 2, "300 to 350": 1, "350 to 400": 1, "400 to 450": 0, "450 to 500": 0, "over 500": 5}, "percent_of_heat_by_branch": {"1": 29, "2": 29, "3": 16, "4": 4, "5": 3, "6": 1, "7 to 33": 18}, "modes_that_carry_the_most_heat": [{"branch": 2, "at": "q = (0, 0, 1/11)", "equivalent_wavevectors": 2, "frequency_cm-1": 18, "speed_km_per_s": 2.5, "lifetime_ps": 79, "percent_of_heat": 2.9}, {"branch": 1, "at": "q = (0, 0, 1/11)", "equivalent_wavevectors": 2, "frequency_cm-1": 14, "speed_km_per_s": 2.7, "lifetime_ps": 58, "percent_of_heat": 2.7}, {"branch": 1, "at": "q = (0, 1/7, 1/11)", "equivalent_wavevectors": 4, "frequency_cm-1": 21, "speed_km_per_s": 2.6, "lifetime_ps": 32, "percent_of_heat": 2.3}, {"branch": 2, "at": "q = (0, 1/7, 0)", "equivalent_wavevectors": 2, "frequency_cm-1": 18, "speed_km_per_s": 2.5, "lifetime_ps": 63, "percent_of_heat": 2.3}, {"branch": 3, "at": "q = (1/5, 0, 0)", "equivalent_wavevectors": 2, "frequency_cm-1": 42, "speed_km_per_s": 5.5, "lifetime_ps": 11, "percent_of_heat": 2.1}, {"branch": 1, "at": "q = (0, 1/7, 0)", "equivalent_wavevectors": 2, "frequency_cm-1": 15, "speed_km_per_s": 2.1, "lifetime_ps": 77, "percent_of_heat": 2.0}, {"branch": 1, "at": "q = (1/5, 1/7, 0)", "equivalent_wavevectors": 4, "frequency_cm-1": 21, "speed_km_per_s": 2.2, "lifetime_ps": 34, "percent_of_heat": 1.8}, {"branch": 3, "at": "q = (1/5, 1/7, 0)", "equivalent_wavevectors": 4, "frequency_cm-1": 53, "speed_km_per_s": 5.3, "lifetime_ps": 6.1, "percent_of_heat": 1.8}], "heat_capacity_weighted_anharmonic_linewidth_percent_of_frequency": 5.7, "cubic_forces_at_classical_thermal_displacements_percent_of_harmonic": 20, "four_phonon_percent_of_heat_carrying_phonons_scattering": 17, "tunnelling_percent_of_conductivity": 18}, "ground_state": {"method": "r²SCAN", "program": "dft", "energy_above_hull_meV_per_atom": 59, "magnetic_order": "none"}, "notes_on_the_results": {"notes": ["The direction of the lowest principal value lies 39° from the normal to b and c.", "The conductivity would be 18% higher without four-phonon scattering, and unchanged in the relaxation-time approximation.", "Our own correction for the longest sound waves, which phono3py's mesh samples poorly, gives 11% of the conductivity.", "The grains' walls are taken to scatter every phonon. The conductivity in grains includes 0.55 W/(m K) of tunnelling, which was calculated again with the walls' scattering added to the modes' widths. The values by axis within one grain include tunnelling.", "Tunnelling isn't calculated again for the mean values without four-phonon scattering and with one isotope of each element, but is held at 0.55 W/(m K).", "By the fitted force constants, the lowest optical mode at Γ is 79 cm⁻¹, moving the atoms mostly along c, with 54% of its kinetic energy on Zn, 33% on F (23% on F3 and 10% on F1) and 13% on Ti; and the lowest mode of the waves that double the cell, at the zone-boundary point q = (1, 0, 0), is 44 cm⁻¹, moving the atoms mostly along c, with 50% of its kinetic energy on Zn, 36% on F (22% on F3) and 14% on Ti. A mode can be low because its atoms are heavy, so these shares needn't show which atom is held most loosely.", "At 300 K its phonons are strongly damped. Heat then also shifts their frequencies, which is left out, and can change the value by a third or more.", "A separate calculation of its harmonic spectrum, by frozen waves, found no imaginary mode at its own wavevectors."]}, "run_times": {"this_property": ["Drawing of randomly displaced supercells: 2 s on 4 vCPUs (AMD EPYC).", "r²SCAN single point, 106 runs: from 9 s (33 atoms, 9 k-points) to 39 s (55 atoms, 6 k-points) on 4 vCPUs (Intel Xeon), summing to 33 min.", "r²SCAN single point, 26 runs (55 atoms): from 6 s (2×2×2 k-mesh) to 14 s (9 k-points) on 16 vCPUs, summing to 3.5 min.", "r²SCAN DFPT permittivity and Born charges with their ground state (11 atoms, 80 k-points, further k-points of its own for the field's response): 10 s on 16 vCPUs (AMD EPYC).", "phono3py and FourPhonon, phonon Boltzmann transport with three-phonon scattering and randomly sampled four-phonon processes, after a fit of force constants to given forces (11 atoms, 770 three-phonon q-points): 8.4 min on 16 vCPUs (AMD EPYC).", "Together these used 5.4 vCPU-hours."]}}